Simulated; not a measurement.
{"formula": "KGe3As3", "space_group": "Pnma", "property": "orbital make-up of the electronic states", "method": {"name": "r²SCAN+rVV10, with Löwdin's projections of the states", "program": "our DFT code", "known_error": "In our tests on 61 crystals, our DFT code and VASP agreed within 0.05 eV on a centre and 1 point on a share nine times in ten, but another choice of orbitals often changes a share by 10 to 60% of itself, and typically moves a centre by 0.1 eV, or by 0.3 for an early metal's d and 0.7 for a metal's p."}, "notes": ["Our DFT code projects the states on free atoms' orbitals, made orthogonal by Löwdin's method, and our own script averages over energy, so counts and shares are approximate.", "A shell's centre is the mean energy of the middle 80% of its filled states, over all its element's atoms, and its marks are the means around their 10% and 90% points. Its count includes its share of the bonds, so a formally empty shell has one too.", "Energies are from the valence-band top, and states are counted down to −17 eV. A shell may have gaps between its marks, so its centre is a mean and needn't be a level. Weight in a distant band can pull a mark far out, and the centre too.", "The shares of the highest filled and the lowest empty state are means over any states that are degenerate with them. Those within 0.3 eV can differ, since a flatter band nearby can outweigh that state.", "The rest of the states lies in shells that aren't named, such as most elements' outer s, or in no orbital, as between the atoms. Most metals' empty p shells aren't projected on, so their neighbours' counts and shares take in part of that weight."], "caution": "The crystal's structure or ground state is in some doubt; see the notes after the results.", "values": {"filled_shells": {"K 3p": {"electrons_per_atom": 6.0, "centre_eV": -14.84, "lower_mark_eV": -15.0, "upper_mark_eV": -14.8}, "Ge 4s": {"electrons_per_atom": 1.5, "centre_eV": -8.5, "lower_mark_eV": -12.9, "upper_mark_eV": -3.4}, "Ge 4p": {"electrons_per_atom": 2.5, "centre_eV": null, "lower_mark_eV": null, "upper_mark_eV": -1.1}, "As 4s": {"electrons_per_atom": 1.6, "centre_eV": -10.78, "lower_mark_eV": -13.2, "upper_mark_eV": -5.1}, "As 4p": {"electrons_per_atom": 3.6, "centre_eV": -3.15, "lower_mark_eV": -7.6, "upper_mark_eV": -1.2}}, "shares_within_0.3_eV_of_the_valence_band_top_percent": {"As 4p": 42, "Ge 4p": 41, "Ge 4s": 11, "As 4s": 3, "the rest": 3}, "shares_within_0.3_eV_of_the_conduction_band_bottom_percent": {"As 4p": 38, "Ge 4s": 22, "Ge 4p": 21, "As 4s": 6, "the rest": 13}, "shares_of_the_highest_filled_state_percent": {"As 4p": 46, "Ge 4p": 38, "Ge 4s": 11, "As 4s": 2, "the rest": 3}, "shares_of_the_lowest_empty_state_percent": {"Ge 4p": 36, "As 4p": 27, "Ge 4s": 16, "As 4s": 9, "the rest": 11}}, "structure": {"cell": {"a": 9.875, "b": 3.817, "c": 18.816}, "sites": [["K", "4c", 0.2367, 0.25, 0.0467], ["Ge", "4c", 0.0075, 0.25, 0.6305], ["Ge", "4c", 0.3267, 0.25, 0.3451], ["Ge", "4c", 0.3984, 0.25, 0.7457], ["As", "4c", 0.0231, 0.25, 0.8688], ["As", "4c", 0.1286, 0.25, 0.4203], ["As", "4c", 0.256, 0.25, 0.2221]], "relaxed_in": "r²SCAN+rVV10", "starting_structure": "a calculated one from the Materials Project"}, "ground_state": {"method": "r²SCAN+rVV10", "program": "our DFT code", "energy_above_hull_meV_per_atom": 13, "magnetic_order": "none"}, "notes_on_the_results": {"notes": ["Part of Ge 4p lies far down, among the s bands, which pull its lower mark down to −11.1 eV, and can pull its centre too, which comes out at −3.99 eV, so neither is given as a value.", "The highest energy at which K 3p holds most of the states is −14.73 eV, and the next band begins 0.65 eV above that.", "The remaining notes are on the crystal's structure and ground state.", "The crystal lies 13 meV per atom above another structure of this formula, one built by analogy with a form of KSi₃As₃, in space group Pbam.", "At its size, the gap in r²SCAN+rVV10 is typically 20 to 40% too narrow, by our tests, and can be under half the real one."]}, "run_times": {"this_property": ["Our DFT code, r²SCAN+rVV10 single point with density of states (28 atoms, 72 k-points, 270-point k-mesh for the density of states): 1.9 min on 16 vCPUs (AMD EPYC)."]}}